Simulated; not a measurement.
{"formula": "Ga4SiO8", "space_group": "C2/m", "property": "point defect", "of": {"defect": "Mn on Ga's site", "site": ["Ga", "4i", 0.461, 0, 0.2774]}, "method": {"name": "HSE06 supercell at one k-point, with the atoms held where r²SCAN left them after a search in PBEsol, and corrected for its size", "program": "VASP 6.6.1, with our DFT code for the band gap and the permittivities, and pydefect 0.10.1 for the correction", "known_error": "Twelve levels of V to Ni in five semiconductors, none an oxide or halide, lay 0.2 eV too near the valence band on average and up to 0.75."}, "notes": ["VASP then ran HSE06 on five of the defect's structures and on the perfect cell, with the atoms held. Those are the states that were stable in r²SCAN or might become so, with any other spin that lay lowest in PBEsol but that neither of the two could hold, and the hybrid hasn't tested any other charge. The valence-band top is the perfect cell's highest level, moved by r²SCAN's step from its k-point to the true top, and the gap of 4.6 eV is HSE06's by our DFT code.", "Where Mn has a partly filled d or f shell, its levels are less sure, since its structures and spins come from semilocal functionals, and a hybrid too can misplace such a shell.", "Only the nearest neighbours are listed, so longer bonds may be left out.", "The remaining notes are on the crystal's structure and ground state.", "The gap in r²SCAN is typically 20 to 30% too narrow, by our tests."], "caution": "Some of these results are doubtful; see the notes after them.", "structure": {"cell": {"a": 12.291, "b": 2.942, "c": 9.311, "beta": 126.2}, "sites": [["Ga", "4i", 0.2435, 0, 0.6434], ["Ga", "4i", 0.461, 0, 0.2774], ["Si", "2a", 0, 0, 0], ["O", "4i", 0.1156, 0, 0.7031], ["O", "4i", 0.1523, 0, 0.2066], ["O", "4i", 0.3544, 0, 0.5367], ["O", "4i", 0.4447, 0, 0.0681]], "relaxed_in": "r²SCAN", "starting_structure": "a calculated one from the Alexandria database"}, "values": {"host_band_gap_eV": 4.59, "stable_charges": [2, 1, 0, -1], "transition_levels": [{"charges": "+2/+1", "above_valence_band_eV": 0.65, "below_conduction_band_eV": 3.94}, {"charges": "+1/0", "above_valence_band_eV": 1.47, "below_conduction_band_eV": 3.12}, {"charges": "0/-1", "above_valence_band_eV": 2.46, "below_conduction_band_eV": 2.14}]}, "ground_state": {"method": "r²SCAN", "program": "our DFT code", "energy_above_hull_meV_per_atom": 65, "magnetic_order": "none"}, "notes_on_the_results": {"notes": ["Charges from +4 to −2 were calculated, in a supercell of 78 atoms whose images lie 9.6 Å apart. There, at one mean-value k-point, away from Γ, VASP relaxed 43 defect structures with PBEsol, and then, with r²SCAN, the best at each charge that the defect held. A relaxation stops, often at its first step in the second functional, once it is predicted to gain under 4 meV more in the first or 8 meV in the second, and that gain is counted. One that runs out of steps may have up to 50 meV left. The size correction (after Kumagai and Oba) uses a static permittivity of 8.8 to 12.5 by axis. Of two sites it is on the one that is lowest at a charge of +4, by 0.81 eV in PBEsol. Its other charges were started only there, and on another site its levels may differ.", "As the Fermi level rises through the gap, the defect's charge goes from +2 to +1, then 0, then −1. (+2/+1) lies 0.65 eV above the valence-band top and 3.94 eV below the conduction-band bottom. (+1/0) lies 1.47 eV above the valence-band top and 3.12 eV below the conduction-band bottom. (0/−1) lies 2.46 eV above the valence-band top and 2.14 eV below the conduction-band bottom.", "Counting from the valence-band top, the study from r²SCAN's energies, in the same gap, has (+2/+1) at 1.18 eV; (+1/0) at 2.02 eV; (0/−1) at 2.88 eV.", "At a charge of +2, with two unpaired electrons and 94% of the atoms' spin on one Mn, it has 4 O at 1.65 to 1.73 Å, where Ga had 4 O at 1.81 to 1.87 Å. At a charge of +1, with three unpaired electrons and 94% of the atoms' spin on one Mn, it has 4 O at 1.72 to 1.82 Å, where Ga had 4 O at 1.81 to 1.87 Å. At a charge of 0, with four unpaired electrons and 94% of the atoms' spin on one Mn, it has 4 O at 1.83 to 1.90 Å, where Ga had 4 O at 1.81 to 1.87 Å. At a charge of −1, with five unpaired electrons and 95% of the atoms' spin on one Mn, it has 4 O at 1.94 to 2.04 Å, where Ga had 4 O at 1.81 to 1.87 Å.", "In HSE06 some of the charge is in a band at a charge of +4, so that state is left out.", "At a charge of +2, HSE06 leaves a force of 0.9 eV/Å, net of any in the perfect cell, on an atom, so that state might gain up to some tenths of an eV by relaxing.", "HSE06 often makes so wide a gap too narrow, by a few tenths of an eV or, in the widest, by over 2 eV, so levels may lie further from one edge or both than is given, and one just inside the true gap may be missed."]}, "run_times": {"this_property": ["Our DFT code, r²SCAN single point (13 atoms, 81 k-points): 6 s on 4 vCPUs (AMD EPYC).", "Our DFT code, HSE06 single point with band energies (13 atoms, 48 k-points, bands at 1 k-point): 34 s on 16 vCPUs (AMD EPYC).", "Our DFT code, r²SCAN single point with band energies (13 atoms, 144 k-points, bands at 4 k-points): 9 s on 4 vCPUs (AMD EPYC).", "Our DFT code, r²SCAN DFPT Γ-point phonons, permittivity and Born charges with their ground state (13 atoms, 81 k-points, further k-points of its own for the field's response): 24 s on 16 vCPUs (AMD EPYC).", "pydefect, finite-size charge corrections, 45 runs: 2 to 3 s each on 4 vCPUs (AMD EPYC), summing to 1.9 min.", "Its runs, timed or not, include those on the perfect crystal, and the semilocal search for the defect's structures."]}}